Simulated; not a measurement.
{"series": "Capture at the (+3/+2) level of defects on a site of Al in α-Al₂O₃", "what_changes": "the atom that is put in", "about": "These values are gathered from the members' own records, and the series may have further members that aren't given here. A pair of members is compared in the methods that have both. The methods disagree on it if two put it in opposite orders, each by more than any stated margin, and it's otherwise too close to tell if one is within that margin. Signs are counted likewise. A percentage is null where the mean size is within the margin. Agreement between methods doesn't show that they're right.", "quantities": [{"quantity": "the level above the valence band, in eV", "methods_and_checks": ["DFT, in supercells of 120 to 224 sites, with the screened hybrid HSE06, r²SCAN with 1/ε∞ of exact exchange (DD-r²SCAN), the middle-range hybrid HISS and plain r²SCAN. Each has its own band edges and its own curves, along the line between the two charges' minima. A small v is a vacancy. HSE06's levels passed their lab check, missing 55 measured ones, mostly in Si, Ge and GaN, by 0.13 eV on average (10% of the gap), while HISS's and r²SCAN's failed it. HSE06's differences within a host missed by 0.14 eV, nearly their own mean size, its only three in oxides were about 0.4 eV too shallow, and no gate oxide or silicon nitride was checked."], "members": [{"member": "C_Al", "note": "Its own record has further notes. It's outside the gap in r²SCAN.", "DD-r²SCAN": 1.31, "HISS": 0.76, "r²SCAN": -0.32}, {"member": "Mo_Al", "note": "Its own record has further notes.", "HSE06": 1.44, "DD-r²SCAN": 2.13, "HISS": 1.68, "r²SCAN": 0.9}, {"member": "Tc_Al", "note": "It's outside the gap in r²SCAN.", "HSE06": 0.31, "DD-r²SCAN": 0.88, "HISS": 0.47, "r²SCAN": -0.15}, {"member": "W_Al", "note": "Its own record has further notes. "}, {"member": "Re_Al", "HSE06": 1.16, "DD-r²SCAN": 1.85, "HISS": 1.47, "r²SCAN": 0.59}, {"member": "Os_Al", "note": "It's outside the gap in r²SCAN.", "DD-r²SCAN": 0.72, "HISS": 0.35, "r²SCAN": -0.29}, {"member": "Ir_Al", "note": "It's outside the gap in r²SCAN.", "HSE06": 0.23, "DD-r²SCAN": 0.97, "HISS": 0.46, "r²SCAN": -0.18}]}, {"quantity": "the mean of the two charges' relaxation energies, in eV"}, {"quantity": "the classical barrier to capturing a hole, in eV, where the level is in the gap and the curves give one under 2.5", "methods_and_checks": ["DFT, in supercells of 120 to 224 sites, with the screened hybrid HSE06, r²SCAN with 1/ε∞ of exact exchange (DD-r²SCAN), the middle-range hybrid HISS and plain r²SCAN. Each has its own band edges and its own curves, along the line between the two charges' minima. A small v is a vacancy. These missed their lab check: half of 16 in HSE06 were 0.12 to 2.3 eV where the measured activation energy is under 0.09, so a high one doesn't show that the real capture is slow."], "members": [{"member": "C_Al", "note": "Its own record has further notes.", "DD-r²SCAN": 0.01}, {"member": "Mo_Al", "note": "Its own record has further notes.", "HSE06": 0.02, "HISS": 0.03, "r²SCAN": 0.01}, {"member": "Tc_Al", "DD-r²SCAN": 0.02}, {"member": "W_Al", "note": "Its own record has further notes. "}, {"member": "Re_Al", "note": "HSE06's, DD-r²SCAN's and HISS's rest on an extended curve.", "HSE06": 0.0, "DD-r²SCAN": 0.08, "HISS": 0.01, "r²SCAN": 0.05}, {"member": "Os_Al", "DD-r²SCAN": 0.04}, {"member": "Ir_Al", "DD-r²SCAN": 0.0, "HISS": 0.08}]}]}